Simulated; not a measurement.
{"formula": "Sb2O3", "space_group": "P2_12_12_1", "property": "relaxed structure and formation energy", "method": {"name": "r²SCAN", "program": "our DFT code", "known_error": "On oxides and halides in our tests, it missed measured formation enthalpies by 0.07 eV per atom and volumes by 1% on average. Its competing phases and elements may have used any of our builds. Put on one zero, their energies agreed within 0.13 meV per atom in nine of ten, but about one magnetic run in fifty ended in another state."}, "notes": ["A learned potential took the relaxation's first steps, and DFT finished it. No distortion of lower symmetry was looked for, except any that an order of spins or orbitals brings, so the crystal may be unstable against one.", "The values with spin–orbit coupling rest on a further run, with no atom moved. All the others leave it out. In our tests on six compounds, our DFT code and VASP differed by 0.01 eV per atom on average in the coupling's effect on the formation energy.", "The hull is built from a list of measured and predicted phases of these elements, in the same method. Most of those were relaxed by a learned potential and then loosely by DFT, which in a few left the potential's cell as it was.", "A label such as Sb1 counts that element's sites, in the structure's order.", "The measured crystal that matches it was made under high pressure, and may be only metastable at normal pressure.", "The formation energy is relative to rhombohedral Sb and O₂ molecules.", "A real form can lie above another if it is made at high pressure or temperature. DFT can also misrank two forms, as r²SCAN puts rutile above anatase, and hcp Co above bcc.", "The gap in r²SCAN is typically 20 to 30% too narrow, by our tests."], "structure": {"cell": {"a": 7.612, "b": 7.719, "c": 11.809}, "sites": [["Sb", "4a", 0.0079, 0.0119, 0.243], ["Sb", "4a", 0.0377, 0.566, 0.7617], ["Sb", "4a", 0.2312, 0.2421, 0.0168], ["Sb", "4a", 0.222, 0.2904, 0.4851], ["O", "4a", 0.0146, 0.3598, 0.3922], ["O", "4a", 0.0654, 0.6848, 0.614], ["O", "4a", 0.0613, 0.2188, 0.1432], ["O", "4a", 0.1358, 0.7649, 0.8504], ["O", "4a", 0.1556, 0.4831, 0.9905], ["O", "4a", 0.2555, 0.4275, 0.7474]], "relaxed_in": "r²SCAN", "before_relaxation": {"source": "a calculated one from the Materials Project", "space_group": "P2_12_12_1", "cell": {"a": 7.613, "b": 7.777, "c": 12.068}, "sites": [["Sb", "4a", 0.0016, 0.0037, 0.2404], ["Sb", "4a", 0.0251, 0.5688, 0.7578], ["Sb", "4a", 0.2264, 0.2486, 0.0164], ["Sb", "4a", 0.2355, 0.279, 0.4845], ["O", "4a", 0.0221, 0.3508, 0.3941], ["O", "4a", 0.0594, 0.6883, 0.6116], ["O", "4a", 0.0601, 0.217, 0.1447], ["O", "4a", 0.1166, 0.7702, 0.8507], ["O", "4a", 0.1458, 0.4916, 0.9979], ["O", "4a", 0.2468, 0.4294, 0.7507]]}}, "values": {"formation_energy_eV_per_atom": -1.372, "energy_above_hull_meV_per_atom": 33, "cohesive_energy_eV_per_atom": 4.09, "band_gap_eV": 2.95, "gap_is_direct": false, "least_direct_gap_eV": 3.12, "density_g_per_cm3": 5.58, "volume_Å3_per_atom": 17.34, "magnetic_order": "none", "formation_energy_with_spin_orbit_eV_per_atom": -1.358, "band_gap_with_spin_orbit_eV": 2.91, "least_direct_gap_with_spin_orbit_eV": 3.08, "dimensions_of_bonding": 3, "is_polar": false, "nearest_neighbours_Å": {"Sb–O": 1.97}, "neighbours": {"Sb1 and Sb3": "4 O (3 at 1.97 to 2.03 and 1 at 2.68 to 2.77 Å) [SbO₃ trigonal pyramid; 1 more O at 3.16 to 3.21 Å]", "Sb2 and Sb4": "3 O at 1.97 to 2.00 Å [SbO₃ trigonal pyramid]", "O1, O4, O5 and O6": "2 Sb at 1.97 to 2.00 Å (117 to 134° apart)", "O2 and O3": "3 Sb (2 at 1.98 to 2.03 and 1 at 2.68 to 2.77 Å, the nearest two 130 to 136° apart)"}, "shortest_distances_of_other_pairs_Å": {"Sb–Sb": 3.4}, "lowest_mixture_of_other_formulas": [{"formula": "SbO2", "space_group": "C2/c", "share_of_atoms": 0.9, "formation_energy_eV_per_atom": -1.499, "structure_is_from": "the Materials Project"}, {"formula": "Sb", "share_of_atoms": 0.1}], "energy_above_that_mixture_meV_per_atom": -24}, "measured": ["Measured at 298 K: a = 7.477 Å, b = 7.567 Å and c = 11.641 Å (Orosel et al., Acta Crystallographica B, 2012; COD 2105059). That crystal was made under high pressure. The relaxed volume is 5.3% larger. In the measured cell, the relaxed fractional coordinates put the farthest atom 0.38 Å from its measured place. One Sb atom's 3 nearest O in the measured crystal lie at a mean of 2.06 Å, and in the relaxed one the same atoms lie at a mean of 1.98 Å. Either the calculation or the measurement may be at fault, since published coordinates are often much less sure than the cell.", "Measured on Sb2O3 (senarmontite, Fd-3m): band gap 4.2 eV.", "Measured on Sb2O3 (phase not stated): cohesive energy 4.0547 eV per atom (0 K).", "Measured on Sb2O3 (phase not stated): cohesive energy 4.14 eV per atom (heats of formation).", "Measured on Sb2O3 (phase not stated): density 5.75 g/cm³ (pigment, from specific gravity).", "Measured on Sb2O3 (valentinite, Pccn): density 5.79 g/cm³.", "Measured on Sb2O3 (phase not stated): formation enthalpy -169.9 kcal/mol, or -1.474 eV/atom (298 K).", "Measured on Sb4O6 (solid I): formation enthalpy -1417.1 kJ/mol (298 K).", "Measured on Sb4O6 (senarmontite, Fd-3m): formation enthalpy -344.3 kcal/mol (298 K).", "Measured on Sb2O3 (Pccn): optical gap 3.32 eV (taking the transition as direct, at an unstated temperature, by diffuse reflectance, on a powder).", "Measured on Sb2O3 (orthorhombic, Pccn): optical gap 3.3 eV.", "Measured on Sb2O3 (Fd-3m): volume 17.17 Å³/atom (diffraction).", "Measured on Sb2O3 (Fd-3m): volume 17.34 Å³/atom (diffraction)."], "notes_on_the_results": {"notes": ["Through its 3 to 4 O, each Sb shares corners with 3 to 7 Sb (Sb–O–Sb 105 to 136°).", "The crystal lies 33 meV per atom above another structure of this formula, a measured one (COD 9007609) in space group Fd-3m, made of separate Sb₄O₆ molecules. That structure has a formation energy of −1.406 eV per atom and 18.0 Å³ per atom, and is listed with 20 atoms in its primitive cell. On its own mesh of k-points, that structure's gap is 3.7 eV in r²SCAN.", "The relaxed crystal is itself among the listed phases, one from the Materials Project, and the Materials Project or the COD lists a sample in its space group.", "No moments survive from a start with parallel spins.", "The band gap is indirect, from a point near k = (0.39, 0, 0) to Γ. The least direct gap lies at Γ. Here k is in the reciprocal axes of the conventional cell."]}, "run_times": {"relaxation_and_ground_state": ["The learned potential PET-MAD, first guess at the structure, which DFT may not use (40 atoms): 17 s on 4 vCPUs (Intel Xeon).", "Our DFT code, r²SCAN single point (40 atoms, 18 k-points, spin-polarised): 20 s on 16 vCPUs (AMD EPYC).", "Our DFT code, r²SCAN single point, 2 runs (40 atoms): 14 s (8 k-points) and 61 s (72 k-points) on 4 vCPUs (AMD EPYC 9R45).", "Our DFT code, r²SCAN relaxation (40 atoms, 18 k-points, 8 steps): 20 s on 16 vCPUs (AMD EPYC).", "Our DFT code, r²SCAN single point with band energies, 3 runs (40 atoms, 18 k-points): from 50 s (bands at 36 k-points) to 96 s (bands at 16 k-points) on 4 vCPUs, summing to 3.4 min.", "Our DFT code, r²SCAN+SOC single point with band energies (40 atoms, 8 k-points, bands at 14 k-points): 66 s on 16 vCPUs (AMD EPYC).", "Together these used 48 vCPU-minutes."]}}